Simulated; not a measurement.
{"material": "amorphous Hf₇₃Al₂₇ oxynitride with 17% N", "nominal_atomic_percent": {"Al": 9.93, "Hf": 26.85, "N": 10.75, "O": 52.47}, "how_its_cells_were_made": "The learned potential PET-MAD-S 1.6 cooled 6 melts of about 100 atoms (starting temperature 4200 to 4500 K) at 92 to 99 K/ps, with its pressure corrected to DFT's, to 45% of their starting temperature, and then to 300 K in a few ps. VASP, in r²SCAN+rVV10 without spin, then relaxed each glass's atoms and volume at 0 K. Springs kept the hot anions from pairing. So fast a quench leaves more disorder than a real glass has, and the composition may really crystallise or unmix.", "cell": "Number 2 of 6. One cell's values scatter about the glass's.", "atoms_in_the_cell": {"Al": 9, "Hf": 27, "N": 11, "O": 51}, "structure": {"method": "A learned potential's quench, last relaxed in r²SCAN+rVV10 by our DFT code.", "cubic_cell_side_angstrom": 10.486, "positions_angstrom": {"Al": [[5.48, 0.91, 1.55], [5.88, 8.37, 8.19], [1.66, 5.24, 8.3], [5.49, 5.55, 8.88], [10.46, 7.37, 7.26], [3.56, 3.17, 8.31], [0.48, 0.26, 2.13], [0.2, 6.97, 10.17], [9.44, 10.12, 6.47]], "Hf": [[4.98, 8.44, 1.9], [10.29, 10.43, 9.42], [3.16, 10.47, 10.31], [5.68, 3.81, 1.22], [7.55, 6.16, 2.2], [5.14, 0.93, 6.07], [3.29, 6.43, 0.07], [5.65, 8.07, 5.2], [7.95, 5.97, 6.78], [8.51, 2.24, 1.35], [3.08, 8.0, 7.44], [3.3, 6.5, 3.79], [10.18, 2.21, 4.3], [7.81, 10.25, 3.47], [7.09, 0.87, 9.24], [1.44, 2.88, 10.35], [1.48, 4.83, 5.39], [10.11, 7.82, 3.92], [8.11, 8.86, 0.5], [2.75, 9.97, 3.85], [4.76, 4.66, 5.94], [8.81, 4.7, 9.57], [0.31, 5.03, 2.18], [1.93, 0.5, 7.05], [9.5, 2.44, 7.44], [2.91, 2.76, 3.23], [7.18, 3.36, 4.38]], "N": [[3.33, 4.42, 4.39], [1.17, 0.73, 0.48], [2.43, 9.72, 8.56], [8.76, 0.51, 7.91], [8.68, 0.34, 0.24], [4.09, 8.45, 3.75], [4.16, 6.68, 5.77], [6.74, 5.1, 5.5], [4.54, 7.12, 8.69], [9.4, 0.92, 2.81], [1.29, 6.43, 3.91]], "O": [[5.49, 2.74, 5.26], [3.47, 1.74, 7.11], [8.44, 2.19, 5.49], [6.55, 2.1, 0.49], [6.28, 10.13, 4.9], [8.88, 3.5, 3.2], [4.82, 9.26, 6.98], [0.25, 3.41, 6.04], [6.88, 1.69, 2.91], [4.11, 6.44, 1.96], [10.06, 8.61, 10.3], [1.35, 6.27, 0.95], [6.26, 4.68, 2.9], [0.93, 3.72, 3.68], [5.15, 0.27, 10.29], [0.18, 0.83, 5.89], [2.77, 4.5, 9.48], [9.35, 6.11, 0.64], [0.04, 9.09, 7.45], [4.97, 5.12, 10.48], [1.78, 6.95, 9.12], [3.95, 10.39, 2.04], [9.01, 9.36, 4.94], [2.63, 4.26, 7.05], [10.15, 3.44, 0.91], [2.16, 3.72, 1.55], [0.73, 1.63, 8.41], [7.6, 4.39, 0.83], [2.36, 9.38, 5.8], [8.71, 4.29, 7.47], [5.04, 4.13, 7.93], [6.11, 1.43, 7.66], [6.89, 7.73, 6.86], [1.43, 6.44, 6.84], [7.19, 5.78, 8.77], [3.58, 1.14, 4.58], [0.35, 4.22, 9.02], [0.95, 9.23, 3.02], [6.98, 9.2, 9.27], [9.3, 6.12, 3.19], [9.73, 6.55, 8.6], [6.54, 9.86, 1.86], [9.54, 6.91, 5.82], [8.77, 8.58, 2.46], [6.56, 7.44, 3.53], [4.48, 2.42, 2.03], [3.53, 8.42, 0.46], [1.47, 1.26, 3.29], [6.65, 7.4, 0.91], [8.5, 2.67, 9.41], [3.21, 2.05, 9.68]]}}, "density": {"method": "The volume that VASP's r²SCAN+rVV10 gave after the learned potential's quench.", "known_error": "It was 4% from the measured density (root mean square) in 45 oxide glasses and dense films.", "g_per_cm3": 8.69}, "thermal_conductivity": {"method": "Calculated by the harmonic theory of Allen and Feldman, in r²SCAN+rVV10 without spin, by our plane-wave PAW DFT code. That relaxed the cell's atoms again at its volume, to 0.003 eV/Å, and found its force constants by perturbation theory, at 500 eV and Γ. They were interpolated to 4×4×4 wavevectors, with the long-ranged forces of the Born charges. A mode's diffusivity sums its couplings to the others by the heat flux, and we gave that sum's delta function a Gaussian's standard deviation of 1.3 meV, which is four spacings of the lower half of the modes. The modes have Bose–Einstein statistics, and the structure is frozen at every temperature. Anharmonicity, the long free paths of sound waves, any electrons' heat and a film's interfaces are left out.", "known_error": "It usually reads low, and it failed its check on films. For about 55 bulk oxide glasses at room temperature, it gave a median 0.8 of the measured value, and 0.65 to 1.1 for eight in ten. About a quarter of those were measured as diffusivities, which we multiplied by our own heat capacities. For 19 oxide and nitride films the median was 0.8 too, but that range was 0.5 to 1.6, and it predicted the changes between one laboratory's films no better than assuming none. In–Zn and In–Ga–Zn oxides read 0.45 to 0.75, and no oxide of Hf or Zr could be checked. Other temperatures are nearly unchecked, and the cold values can be much lower still, as Si₃N₄'s was at 100 K.", "at_300_k_w_per_m_k": 0.844, "along_x_y_and_z_at_300_k_w_per_m_k": [0.843, 0.847, 0.841], "by_temperature_w_per_m_k": {"100 K": 0.384, "150 K": 0.543, "200 K": 0.672, "250 K": 0.771, "300 K": 0.844, "400 K": 0.937, "500 K": 0.991, "600 K": 1.02}}, "dielectric_response": {"method": "Perturbation theory in r²SCAN+rVV10 by our DFT code, on a shifted 2×2×2 mesh, with the ions' part from the harmonic modes at Γ. One soft mode can dominate that part in a cell.", "known_error": "These weren't themselves checked against measurements. In 356 oxide cells both constants were a median 2% above those of a method in VASP, whose static constant erred by about 25% against measured oxides. That one was 1.6 to 1.8 times too high for five of nine films with much La or Zr, and only 0.4 to 0.6 of the four highest measured constants, those of Nb₂O₅, SrTa₂O₆, LaLuO₃ and a bismuth borate.", "electronic_dielectric_constant": 4.66, "static_dielectric_constant": 19.4, "mean_born_charges_e": {"Al": 2.97, "Hf": 4.88, "N": -3.04, "O": -2.45}}, "run_times": ["r²SCAN+rVV10 relaxation, perturbation theory with a field and Allen–Feldman sums in our DFT code (98 atoms): 694 s on 16 vCPUs (AMD EPYC)."]}